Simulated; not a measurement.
{"formula": "Ag2Nb(S2)(P2S6)", "space_group": "Pnma", "property": "an insulator's quasiparticle gap, with spin–orbit coupling", "method": {"name": "G₀W₀ with spin–orbit coupling, starting from the crystal as relaxed in r²SCAN", "program": "dft", "run_in": "G₀W₀ with spin–orbit coupling", "as_run": ["G₀W₀ from r²SCAN, by the DFT code, on the structure that r²SCAN relaxed in the DFT code, with the screening's full dependence on frequency and without phonons. Each band edge is then moved as spin–orbit coupling moves it in r²SCAN."], "by_quantity": ["band gap, least direct gap: G₀W₀ from r²SCAN, plus r²SCAN's shift by spin–orbit coupling"], "in_general": "One step of many-body perturbation theory corrects the band edges, usually r²SCAN's. With elements beyond Ni, each then moves as spin–orbit coupling moves it in r²SCAN. Excitons and phonons are left out. On 23 heavy-atom crystals it missed measured gaps by 0.2 eV on average and 0.9 at worst, mostly too wide. Beyond those, CsF's was 0.8 too narrow. Those tests extrapolated the basis, where this calculation takes the DFT code's correction for it, and their errors needn't hold where compact d or f levels form a band edge. The DFT code calculates the quasiparticle levels, and r²SCAN's with and without the coupling. Our own scripts extrapolate the first in k-points, apply the DFT code's correction for the incomplete basis, interpolate them onto the crystal's denser bands, and add the coupling's effect.", "caveats": ["No parameter was fitted to measurement, but r²SCAN is G₀W₀'s usual start here because it came nearest to measured gaps in tests, which may have included this crystal."]}, "notes": ["G₀W₀ from r²SCAN, by the DFT code, on the structure that r²SCAN relaxed in the DFT code, with the screening's full dependence on frequency and without phonons. Each band edge is then moved as spin–orbit coupling moves it in r²SCAN."], "caution": "Some of these results are doubtful; see the notes after them.", "values": {"band_gap_by_G₀W₀_plus_r²SCAN's_shift_by_spin–orbit_coupling_in_eV": 2.9, "least_direct_gap_by_G₀W₀_plus_r²SCAN's_shift_by_spin–orbit_coupling_in_eV": 2.96, "excess_of_the_least_direct_gap_over_the_band_gap_by_G₀W₀_plus_r²SCAN's_shift_by_spin–orbit_coupling_in_eV": 0.06}, "structure": {"cell": {"a": 12.395, "b": 26.633, "c": 6.813}, "sites": [["Ag", "8d", 0.0819, 0.0552, -0.0039], ["Ag", "8d", 0.1559, 0.0395, 0.5436], ["Nb", "8d", 0.1385, 0.696, 0.9753], ["P", "8d", 0.1128, 0.6064, 0.3172], ["P", "8d", 0.1646, 0.6073, 0.6352], ["S", "4c", 0.0268, 0.25, 0.049], ["S", "4c", 0.1963, 0.25, 0.5051], ["S", "4c", 0.2911, 0.25, 0.7453], ["S", "4c", 0.4335, 0.25, 0.2084], ["S", "8d", 0.0136, 0.6644, 0.2591], ["S", "8d", 0.0284, 0.6215, 0.7892], ["S", "8d", 0.0373, 0.538, 0.2902], ["S", "8d", 0.2469, 0.541, 0.6813], ["S", "8d", 0.2373, 0.166, 0.1872], ["S", "8d", 0.2475, 0.6206, 0.1576]], "relaxed_in": "r²SCAN", "starting_structure": "a measured one from the Crystallography Open Database"}, "notes_on_the_results": {"notes": ["Band gap in G₀W₀, with spin–orbit coupling: 2.90 eV, indirect, from Γ to a point near k = (0.08, 0, 0.22). At their nearest, the two edges' k-points lie 0.21 Å⁻¹ apart. The least direct gap is 2.96 eV, at Γ. Other k-points, in another valley or along a flat band, lie so near an edge in energy that whether the gap is direct is too close to tell. Taken at face value, the valence band is 0.04 eV lower at the zone-boundary point k = (0.5, 0, 0) than at Γ. Here k is in the reciprocal axes of the conventional cell. Without the coupling the band gap is 2.90 eV. The steps and the error that follow are of that gap.", "In r²SCAN, G₀W₀'s two edge states lie 1.92 eV apart. With bare exact exchange in place of r²SCAN's exchange and correlation they would lie 8.3 eV apart, so screening takes back 5.4 eV. The quasiparticles' weights Z are 0.76 at the top and 0.77 at the bottom.", "Convergence: 4 k-points, with the screening and the empty bands cut off at 100 eV, give an unconverged 2.77 eV between the final edge states. Extrapolating the mesh, from 2 and 4 points, changes that by 0.00 eV. The DFT code's own correction for the incomplete basis, taken from two further runs on that finer mesh, one without it and one with it and with the program's own choice of bands and screening cutoff, changes those states' separation by +0.13 eV. An edge lies between the mesh's points, where the correction is interpolated. The numerical error is about ±0.25 eV, mostly from the basis. That error's share from the basis isn't measured for this crystal, but is taken as 40% of the correction, and at least 0.25 eV.", "The compact d levels of Ag converge very slowly with the basis in GW, so where they form a band edge, the gap rests on the DFT code's correction for that basis, and may be off by a few tenths of an eV."], "on_the_method": {"caveats": ["The compact d levels of Ag converge very slowly with the basis in GW, so where they form a band edge, the gap rests on the DFT code's correction for that basis, and may be off by a few tenths of an eV.", "An edge lies between the mesh's points, where the correction is interpolated. The numerical error is about ±0.25 eV, mostly from the basis. That error's share from the basis isn't measured for this crystal, but is taken as 40% of the correction, and at least 0.25 eV."], "uncertainty_of_the_calculation": {"band gap": "0.25 eV"}}}, "run_times": {"this_calculation": ["G₀W₀@r²SCAN quasiparticle energies with their ground state, 2 runs (104 atoms, 5,543 bands, 100 eV screening cutoff): 4.5 min (2 k-points) and 9.3 min (4 k-points) on 60 vCPUs.", "G₀W₀@r²SCAN quasiparticle energies without the basis correction, with their ground state (104 atoms, 4 k-points, 5,543 bands, 100 eV screening cutoff): 3.6 min on 60 vCPUs (Intel Xeon).", "G₀W₀@r²SCAN quasiparticle energies with the basis correction, with their ground state (104 atoms, 4 k-points, 3,104 bands, 100 eV screening cutoff): 2.7 min on 60 vCPUs (Intel Xeon).", "r²SCAN single point with band energies, 2 runs (104 atoms, 6 k-points): 46 s (bands at 1 k-point) and 51 s (bands at 2 k-points) on 16 vCPUs.", "r²SCAN+SOC single point with band energies (104 atoms, 6 k-points, with a search for the band edges over many further k-points): 7.0 min on 16 vCPUs (AMD EPYC).", "Together these used 22 vCPU-hours."]}}